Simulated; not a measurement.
{"formula": "Ca2CrN3", "space_group": "C2/c", "property": "relaxed structure and formation energy", "method": {"name": "r²SCAN", "program": "dft", "known_error": "On compounds other than oxides and halides in our tests, it missed measured formation enthalpies by 0.06 eV per atom and volumes by 1.6% on average. Its competing phases and elements may have used any of our builds. Put on one zero, their energies agreed within 0.13 meV per atom in nine of ten, but about one magnetic run in fifty ended in another state."}, "notes": ["A learned potential took the relaxation's first steps, and DFT finished it. No distortion of lower symmetry was looked for, except any that an order of spins or orbitals brings, so the crystal may be unstable against one.", "The hull is built from a list of measured and predicted phases of these elements, in the same method. Most of those were relaxed by a learned potential and then loosely by DFT, which in a few left the potential's cell as it was.", "In our tests the cohesive energies of 22 transition metals missed by 0.4 eV per atom on average, and a compound carries its elements' errors in proportion.", "A label such as Ca1 counts that element's sites, in the structure's order.", "The formation energy is relative to fcc Ca, antiferromagnetic bcc Cr and N₂ molecules.", "Its gap is called direct or indirect in the zone of the magnetic cell, which is twice as large as the crystal's primitive cell and folds its bands.", "r²SCAN can choose the wrong magnetic order, or give one to a crystal that really has none."], "caution": "Some of these results are doubtful; see the notes after them.", "values": {"formation_energy_eV_per_atom": -1.116, "energy_above_hull_meV_per_atom": 39, "cohesive_energy_eV_per_atom": 4.79, "band_gap_eV": 0.08, "gap_is_direct": false, "least_direct_gap_eV": 0.15, "density_g_per_cm3": 3.55, "volume_Å3_per_atom": 13.59, "magnetic_order": "antiferromagnetic", "kind_of_order_is_decided_in_this_method": true, "net_moment_μB_per_formula_unit": 0.0, "dimensions_of_bonding": 3, "is_polar": false, "nearest_neighbours_Å": {"Cr–N": 1.73, "Ca–N": 2.41}, "neighbours": {"Ca1": "7 N (6 at 2.42 to 2.54 and 1 at 3.01 Å) and 2 Cr at 2.99 and 3.07 Å", "Ca2": "7 N at 2.41 to 2.97 Å [1 more N at 3.41 Å]", "Cr": "4 N at 1.73 to 1.81 Å [CrN₄ tetrahedron, angles 103 to 116°]", "N1": "2 Cr at 1.78 Å (171° apart) and 4 Ca (2 at 2.54 and 2 at 2.82 Å)", "N2": "2 Cr at 1.81 Å (129° apart) and 4 Ca (2 at 2.52 and 2 at 2.92 Å)", "N3 and N4": "1 Cr at 1.73 to 1.74 Å and 5 Ca (4 at 2.41 to 2.62 and 1 at 2.97 to 3.01 Å)"}, "shortest_distances_of_other_pairs_Å": {"Cr–Cr": 3.27, "Ca–Ca": 3.32}, "lowest_mixture_of_other_formulas": [{"formula": "Ca3CrN4", "space_group": "Pbca", "share_of_atoms": 0.889, "formation_energy_eV_per_atom": -1.176, "structure_is_by_analogy": true}, {"formula": "CrN", "space_group": "Fm-3m", "share_of_atoms": 0.111, "formation_energy_eV_per_atom": -0.862, "structure_is_from": "the Materials Project"}], "energy_above_that_mixture_meV_per_atom": 25}, "measured": ["Measured on Ca2CrN3 (P-1): volume 13.78 Å³/atom (173 K, diffraction)."], "structure": {"cell": {"a": 5.461, "b": 10.364, "c": 11.531, "beta": 91.29}, "sites": [["Ca", "8f", 0.2321, 0.1106, 0.4217], ["Ca", "8f", 0.2383, 0.2007, 0.854], ["Cr", "8f", 0.2388, 0.4988, 0.3383], ["N", "4e", 0, 0.0122, 0.25], ["N", "4e", 0, 0.5735, 0.25], ["N", "8f", 0.1995, 0.3355, 0.3679], ["N", "8f", 0.2226, 0.0936, 0.0389]], "relaxed_in": "r²SCAN", "before_relaxation": {"source": "a guess, made by putting other elements into another crystal's structure, and relaxing or resizing it with learned potentials", "space_group": "C2/c", "cell": {"a": 5.485, "b": 10.398, "c": 11.576, "beta": 91.41}, "sites": [["Ca", "8f", 0.2344, 0.1094, 0.422], ["Ca", "8f", 0.237, 0.2011, 0.8542], ["Cr", "8f", 0.2389, 0.4985, 0.3382], ["N", "4e", 0, 0.0128, 0.25], ["N", "4e", 0, 0.5757, 0.25], ["N", "8f", 0.2014, 0.3359, 0.3672], ["N", "8f", 0.2273, 0.0941, 0.0396]]}}, "notes_on_the_results": {"notes": ["Through its 7 N, Ca1 shares a face with 1 Ca, edges with 8 Ca and 4 Cr, and corners with 7 Ca and 1 Cr. Through its 7 N, Ca2 shares faces with 2 Ca, edges with 7 Ca and 3 Cr, and corners with 5 Ca and 3 Cr. Through its 4 N, Cr shares edges with 7 Ca, and corners with 4 Ca and 2 Cr (Cr–N–Cr 129 to 171°).", "The crystal lies 39 meV per atom above another structure of this formula, a measured one (COD 7012864) in space group P-1. That structure has a formation energy of −1.155 eV per atom and 13.6 Å³ per atom, and is listed with 12 atoms in its primitive cell. On its own mesh of k-points, that structure's gap is 1.1 eV in r²SCAN.", "The relaxed crystal is itself among the listed phases, one built by analogy with a form of Ca₂VN₃.", "Calculated moments can open a gap as narrow as this crystal's in one that is really a metal, as r²SCAN's do in TaSe₂, though a real gap may also be wider."]}, "run_times": {"relaxation_and_ground_state": ["The learned potential PET-OMat, first guess at the structure, which DFT may not use (24 atoms): 19 s on 4 vCPUs (AMD EPYC).", "r²SCAN single point (24 atoms, 30 k-points, spin-polarised): 23 s on 4 vCPUs (AMD EPYC).", "r²SCAN single point, 29 runs: from 10 s (24 atoms, 147 k-points, light settings) to 3.0 min (48 atoms, 160 k-points, spin-polarised) on 16 vCPUs, summing to 21 min.", "r²SCAN relaxation, 7 runs: from 23 s (24 atoms, 147 k-points, 5 steps) to 3.6 min (24 atoms, 147 k-points, spin-polarised, 8 steps) on 16 vCPUs (AMD EPYC), summing to 13 min.", "r²SCAN single point with band energies, 3 runs (48 atoms, 160 k-points, spin-polarised): from 2.7 min (bands at 30 k-points) to 5.6 min (bands at 193 k-points) on 16 vCPUs (AMD EPYC), summing to 11 min.", "Together these used 12 vCPU-hours."]}}